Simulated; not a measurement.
{"formula": "KI", "space_group": "Fm-3m", "property": "the optical frequencies, with the atoms that move in each", "method": {"name": "lattice dynamics at Γ, starting from the crystal as relaxed in MS2", "program": "VASP 6.6.1", "run_in": "MS2", "as_run": ["VASP calculated the vibrations at Γ from displacements in MS2, for the relaxed crystal."], "in_general": "The harmonic frequencies at the zone centre of the primitive cell are calculated in the ground state's own method and magnetic order, for a metal or an insulator. They leave out the longitudinal shift, anharmonicity and the rest of the zone, so they can't show that a crystal is stable. Against 15 or more crystals' measurements, r²SCAN's and HSE06's highest frequency was typically 2 or 3% off, more if soft. Our DFT code gives the force constants, or VASP the forces on displaced atoms, from which our own scripts take them. The scripts impose the crystal's symmetry and the acoustic sum rule, and find the modes."}, "notes": ["VASP calculated the vibrations at Γ from displacements in MS2, for the relaxed crystal."], "structure": {"cell": {"a": 7.087}, "sites": [["K", "4a", 0, 0, 0], ["I", "4b", 0.5, 0.5, 0.5]], "relaxed_in": "MS2", "starting_structure": "a measured one from the Crystallography Open Database"}, "values": {"lowest_optical_vibration_at_Γ_in_cm⁻¹": 99, "highest_vibration_at_Γ_without_the_longitudinal_shift_in_cm⁻¹": 99}, "notes_on_the_results": {"notes": ["Optical vibrations at Γ in cm⁻¹: 99 (×3). Its kinetic energy is 76% K and 24% I. In a polar crystal these are the transverse frequencies.", "Each element's frequency in cm⁻¹, if one of its atoms moved in every primitive cell, all in step, with the other atoms held, as a root mean square over sites and directions: K 86 and I 48. The root mean square of all the frequencies at Γ, with the three acoustic ones as zero, is 70 cm⁻¹."]}, "run_times": {"this_calculation": ["VASP, MS2 forces in one displaced cell for Γ phonons, 2 runs (2 atoms, 5×5×5 k-mesh): 18 to 22 s each on 16 vCPUs."]}}